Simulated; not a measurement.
{"guest": "Cl", "face": "C49-TiSi₂(021)", "about": "Cl in place of Si, from the face inwards. That bears on whether it gathers at the face of a growing film of TiSi2, or is buried in it. The face was cut from the crystal with a = 3.54, b = 13.59, c = 3.57 Å, with Si outermost. By rev-vdW-DF2's static energies this ending would take up more Si even at the film's Si-poor limit, so the real face would probably be partly covered.", "method": "Plane-wave PAW DFT in VASP 6.6.1, with its usual datasets at 450 eV. rev-vdW-DF2 made the structures, from the proposals of the learned potential PET-MAD. RPBE, BEEF-vdW and r²SCAN+rVV10 are single points on those, with all lengths scaled to each one's own lattice. The face is an ideal one, in a small cell with no other defect, and energies are electronic unless they say otherwise. The slab is Ti24Si48, 11.8 Å thick with its lowest 24 atoms held, in a cell of 0.81 nm² by 25.3 Å. Its k-mesh is 2×2 shifted for structures and 4×4 shifted for energies, which are extrapolated from a Gaussian smearing of 0.2 eV, and have a dipole correction. The slab's runs have no spin, and each state was tested for a magnet from one start in rev-vdW-DF2. Against rev-vdW-DF2's, lengths are +0.8% in RPBE, -0.1% in BEEF-vdW, -0.4% in r²SCAN+rVV10. The guest is counted from HCl less ½ H2, in the gas, and the atom that it replaces from solid Si, which needn't be in equilibrium with this compound.", "search": "One Si atom was replaced in each of 4 of its planes, which belong to 2 unlike sublattices. Energies are compared within each. At each site, PET-MAD relaxed 32 starts up to 1.5 Å off the site, and DFT the lowest one or two that stayed within 2.4 Å of it and left the other atoms on theirs. Any structure in which whole planes of the film had slid was set aside, even if lower, since these values are for the unfaulted film. The guest may be lower between the atoms, on top of the face, or where a neighbour has filled the site, none of which is sought here, and nor is any barrier.", "known_errors": ["Our check against measurements, mostly quoted ones, had only lone atoms in pure metals, with no halogen and only two on a lattice site. It added the interstitials' zero-point energies. For the deepest H's energy against the enthalpy of solution in the bulk, in 14 cases (H), rev-vdW-DF2 was off by a mean 0.11 eV (24% of their mean size), and by 21% in the changes between them, which met our mark. The first figure is 42% in RPBE, 52% in BEEF-vdW and 23% in r²SCAN+rVV10. For the face's state against the deepest, beside the enthalpy of segregation, in 15 cases (C, S, Si and H), rev-vdW-DF2 was off by a mean 0.29 eV (23% of their mean size), and by 56% in the changes between them, which missed our mark. The first figure is 25% in RPBE, 25% in BEEF-vdW and 30% in r²SCAN+rVV10. Those on a lattice site were off by 0.70 eV (50%) and 0.75 eV (79%), against measurements that we had marked beforehand as weak.", "In random samples, the differences between a case's states and tops moved by a mean 0.01 eV (1% of their mean size) and at most 0.10 eV, in 174 cases, with two more k-points each way in rev-vdW-DF2. Lone atoms' formation energies then moved by a mean 0.01 eV (1% of their mean size) and at most 0.14 eV, in 171 cases. The Bader charges' grid wasn't tested.", "Our DFT code, a second code with its own datasets, differed on the energies between states and tops by a mean 0.02 eV (1% of their mean size) and at most 0.14 eV, in 122 cases, and in r²SCAN+rVV10 by a mean 0.02 eV (1% of their mean size) and at most 0.15 eV, in 122 cases. It didn't repeat the formation energies.", "On lattice sites, a larger slab moved those differences in rev-vdW-DF2 by a mean 0.11 eV (13% of their mean size) and at most 0.53 eV, in 18 cases, and the formation energies by a mean 0.09 eV (5% of their mean size) and at most 0.59 eV, in 20 cases.", "Between the atoms, a larger slab moved those differences in rev-vdW-DF2 by a mean 0.08 eV (4% of their mean size) and at most 0.37 eV, in 9 cases, and the formation energies by a mean 0.05 eV (4% of their mean size) and at most 0.20 eV, in 9 cases.", "With three times the starts, on the same potential, 1 of 119 states and 1 of 15 tops were new or over 0.05 eV lower."], "sites": [{"site_under_the_outermost_atoms_Å": 0.0, "sublattice": "A", "the_guest_lies": "beside or over the vacancy, rather than in it", "formation_energy_eV": {"rev-vdW-DF2": -1.49, "RPBE": -1.1, "BEEF-vdW": -1.4, "r²SCAN+rVV10": -1.62, "range": "0.52 eV, 37% of their mean size", "signs": "agree"}, "energy_over_that_at_5.4_Å_eV": {"rev-vdW-DF2": -4.04, "RPBE": -4.3, "BEEF-vdW": -4.35, "r²SCAN+rVV10": -4.45, "range": "0.41 eV, 10% of their mean size", "signs": "agree"}, "in_rev-vdW-DF2": {"move_off_the_site_Å": 1.71, "height_over_the_clean_face's_outermost_atoms_Å": 0.83, "nearest_neighbours_Å": {"Ti": [2.48, 2.48]}, "bader_charge_e": -0.66, "largest_move_of_a_film_atom_Å": 0.21, "it_and_its_neighbours_Å": "Cl 0.00 0.00 0.83; Ti 0.80 1.51 -0.97; Ti -1.13 -1.29 -0.97"}}, {"site_under_the_outermost_atoms_Å": 0.3, "sublattice": "B", "the_guest_lies": "beside or over the vacancy, rather than in it", "formation_energy_eV": {"rev-vdW-DF2": -0.86, "RPBE": -0.55, "BEEF-vdW": -0.84, "r²SCAN+rVV10": -0.95, "range": "0.40 eV, 50% of their mean size", "signs": "agree"}, "energy_over_that_at_5.1_Å_eV": {"rev-vdW-DF2": -3.37, "RPBE": -3.74, "BEEF-vdW": -3.77, "r²SCAN+rVV10": -3.76, "range": "0.40 eV, 11% of their mean size", "signs": "agree"}, "in_rev-vdW-DF2": {"move_off_the_site_Å": 1.87, "height_over_the_clean_face's_outermost_atoms_Å": 1.08, "nearest_neighbours_Å": {"Ti": [2.26]}, "bader_charge_e": -0.59, "largest_move_of_a_film_atom_Å": 0.21, "it_and_its_neighbours_Å": "Cl 0.00 0.00 1.08; Ti 0.96 -0.67 -0.85"}}, {"site_under_the_outermost_atoms_Å": 5.1, "sublattice": "B", "the_guest_lies": "in the site", "formation_energy_eV": {"rev-vdW-DF2": 2.5, "RPBE": 3.19, "BEEF-vdW": 2.93, "r²SCAN+rVV10": 2.8, "range": "0.69 eV, 24% of their mean size", "signs": "agree"}, "in_rev-vdW-DF2": {"move_off_the_site_Å": 0.1, "height_over_the_clean_face's_outermost_atoms_Å": -4.99, "nearest_neighbours_Å": {"Ti": [2.61, 2.61, 2.63, 2.76], "Si": [2.69, 2.69, 2.72, 2.72, 3.15]}, "bader_charge_e": -0.74, "largest_move_of_a_film_atom_Å": 0.24, "it_and_its_neighbours_Å": "Cl 0.00 0.00 -4.99; Ti 2.43 0.47 -4.16; Ti 0.42 -2.44 -4.16; Ti -2.11 1.46 -4.43; Si 0.35 2.10 -3.34; Si -1.84 -1.07 -3.34; Si 1.79 1.03 -6.76; Si -0.33 -2.03 -6.76; Ti -0.74 0.51 -7.59; Si 1.29 -0.89 -2.25"}}, {"site_under_the_outermost_atoms_Å": 5.4, "sublattice": "A", "the_guest_lies": "in the site", "formation_energy_eV": {"rev-vdW-DF2": 2.55, "RPBE": 3.21, "BEEF-vdW": 2.94, "r²SCAN+rVV10": 2.83, "range": "0.66 eV, 23% of their mean size", "signs": "agree"}, "in_rev-vdW-DF2": {"move_off_the_site_Å": 0.1, "height_over_the_clean_face's_outermost_atoms_Å": -5.36, "nearest_neighbours_Å": {"Ti": [2.51, 2.51, 2.63, 2.63, 2.82, 2.82], "Si": [2.69, 2.85]}, "bader_charge_e": -0.84, "largest_move_of_a_film_atom_Å": 0.54, "it_and_its_neighbours_Å": "Cl 0.00 0.00 -5.36; Ti -2.12 -0.67 -4.20; Ti -0.13 2.22 -4.20; Ti -0.74 -1.61 -7.30; Ti 1.25 1.26 -7.30; Si 2.07 -1.43 -6.30; Ti 0.68 -2.58 -4.45; Ti 2.65 0.28 -4.45; Si 0.92 -0.63 -2.74"}}], "run_times": ["rev-vdW-DF2 single points on a crystal at several volumes in VASP, 2 runs (2 to 6 atoms): 395 to 1,139 s each on 16 vCPUs (AMD EPYC).", "RPBE single points on a crystal at several volumes in VASP, 2 runs (2 to 6 atoms): 23 to 303 s each on 16 vCPUs (AMD EPYC, Intel Xeon).", "BEEF-vdW single points on a crystal at several volumes in VASP, 2 runs (2 to 6 atoms): 395 to 1,017 s each on 16 vCPUs (AMD EPYC).", "r²SCAN+rVV10 single points on a crystal at several volumes in VASP, 2 runs (2 to 6 atoms): 367 to 1,072 s each on 16 vCPUs (AMD EPYC).", "a search with the learned potential PET-MAD, 5 runs (72 atoms): 45 to 91 s each on 16 vCPUs (AMD EPYC).", "rev-vdW-DF2 relaxation of a slab in VASP, with the learned potential PET-MAD choosing the steps, 7 runs (72 atoms): 469 to 910 s each on 16 vCPUs (AMD EPYC, Intel Xeon).", "rev-vdW-DF2 single point on a slab in VASP, with Bader's charges by critic2, 5 runs (72 atoms): 745 to 1,797 s each on 16 vCPUs (AMD EPYC, Intel Xeon).", "RPBE, BEEF-vdW and r²SCAN+rVV10 single points on a slab in VASP, 5 runs (72 atoms): 4,113 to 7,176 s each on 16 vCPUs (AMD EPYC, Intel Xeon).", "rev-vdW-DF2 test for spin in VASP, 5 runs (72 atoms): 749 to 1,234 s each on 16 vCPUs (AMD EPYC, Intel Xeon).", "rev-vdW-DF2 relaxation of a molecule, and its single points in four functionals, in VASP, 2 runs (2 atoms): 132 to 182 s each on 16 vCPUs (AMD EPYC)."]}